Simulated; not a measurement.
{"formula": "TiS3", "space_group": "P2_1/m", "property": "the optical frequencies, with the atoms that move in each", "method": {"name": "lattice dynamics at Γ, starting from the crystal as relaxed in rVV10", "program": "VASP 6.6.1", "run_in": "rVV10", "as_run": ["VASP calculated the vibrations at Γ from displacements in rVV10, for the relaxed crystal."], "in_general": "The harmonic frequencies at the zone centre of the primitive cell are calculated in the ground state's own method and magnetic order, for a metal or an insulator. They leave out the longitudinal shift, anharmonicity and the rest of the zone, so they can't show that a crystal is stable. Against 15 or more crystals' measurements, r²SCAN's and HSE06's highest frequency was typically 2 or 3% off, more if soft. Our DFT code gives the force constants, or VASP the forces on displaced atoms, from which our own scripts take them. The scripts impose the crystal's symmetry and the acoustic sum rule, and find the modes."}, "notes": ["VASP calculated the vibrations at Γ from displacements in rVV10, for the relaxed crystal."], "values": {"lowest_optical_vibration_at_Γ_in_cm⁻¹": 68, "highest_vibration_at_Γ_without_the_longitudinal_shift_in_cm⁻¹": 530}, "structure": {"cell": {"a": 5.046, "b": 3.44, "c": 8.857, "beta": 96.86}, "sites": [["Ti", "2e", 0.2182, 0.25, 0.3463], ["S", "2e", 0.0249, 0.25, 0.8235], ["S", "2e", 0.6171, 0.25, 0.8282], ["S", "2e", 0.7389, 0.25, 0.4498]], "relaxed_in": "rVV10", "starting_structure": "a measured one from the Crystallography Open Database"}, "notes_on_the_results": {"notes": ["Optical vibrations at Γ in cm⁻¹, each with the element that has the largest share of its kinetic energy: 68 (100% S), 78 (100% S), 80 (89% S), 97 (93% S), 112 (69% S), 121 (63% S), 172 (70% S), 196 (99% S), 200 (100% S), 202 (95% S), 249 (64% Ti), 251 (67% Ti), 283 (79% S), 283 (84% S), 286 (82% S), 292 (66% S), 311 (58% Ti), 347 (53% S), 375 (51% S), 525 (98% S), 530 (97% S). In a polar crystal these are the transverse frequencies.", "Each element's frequency in cm⁻¹, if one of its atoms moved in every primitive cell, all in step, with the other atoms held, as a root mean square over sites and directions: Ti 249 and S 258. That leaves out the forces between an atom and its own copies, the nearest 3.4 Å away, so an atom that moved alone could be far faster. The root mean square of all the frequencies at Γ, with the three acoustic ones as zero, is 256 cm⁻¹."]}, "run_times": {"this_calculation": ["VASP, rVV10 forces in one displaced cell for Γ phonons, 16 runs (8 atoms, 288 k-points): 2.2 to 5.0 min each on 16 vCPUs, summing to 52 min."]}}